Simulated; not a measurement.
{"formula": "Hf3CuSi3", "space_group": "C2/m", "property": "plasma frequency and Fermi velocity", "method": {"name": "r²SCAN", "program": "The DFT code and BoltzTraP2 26.3.1", "known_error": "In our tests on 28 metals, its plasma frequencies missed the measured ones by 13% in the median and were mostly too high, most of all in the magnets Fe and FeSn, at 1.7 and 2.6 times the measured."}, "notes": ["BoltzTraP2 interpolated the bands from 707 irreducible k-points. The sums over the Fermi surface are at 300 K, without spin–orbit coupling. The plasma frequency is Drude's, unscreened. All electrons are taken to have one mean free path λ, which isn't calculated. Correlations that make electrons heavier are left out."], "structure": {"cell": {"a": 9.855, "b": 3.778, "c": 12.872, "beta": 109.85}, "sites": [["Hf", "4i", 0.0146, 0, 0.3762], ["Hf", "4i", 0.1109, 0, 0.9228], ["Hf", "4i", 0.2479, 0, 0.2268], ["Cu", "4i", 0.268, 0, 0.6081], ["Si", "4i", 0.3677, 0, 0.4558], ["Si", "4i", 0.3862, 0, 0.9237], ["Si", "4i", 0.4717, 0, 0.7704]], "relaxed_in": "r²SCAN", "starting_structure": "a calculated one from the Alexandria database"}, "values": {"plasma_frequency_eV": 3.08, "rms_fermi_velocity_1e5_m_per_s": 4.24, "resistivity_times_mean_free_path_1e-16_ohm_m2": 23.1, "lowest_plasma_frequency_eV": 2.8, "highest_plasma_frequency_eV": 3.51, "resistivity_times_mean_free_path_along_best_axis_1e-16_ohm_m2": 18.7, "resistivity_times_mean_free_path_along_worst_axis_1e-16_ohm_m2": 27.1}, "ground_state": {"method": "r²SCAN", "program": "dft", "energy_above_hull_meV_per_atom": 9, "magnetic_order": "none"}, "notes_on_the_results": {"notes": ["The plasma frequency is 3.51 eV at 3° from [10−1], 2.87 at 19° from [101] and 2.80 along b, with a root mean square of 3.08. On their own k-mesh, these sums have 0.32 states per eV and atom at the Fermi level.", "The resistivity times λ is 18.7 × 10⁻¹⁶ Ω m² at 2° from [10−1], 25.4 along b and 27.1 at 18° from [101], with a harmonic mean of 23.1."]}, "run_times": {"this_property": ["r²SCAN single point with band energies, 5 runs (14 atoms, 225 k-points): from 21 s (bands at 111 k-points) to 54 s (bands at 707 k-points) on 16 vCPUs (AMD EPYC), summing to 3.1 min.", "BoltzTraP2, band interpolation and Boltzmann transport, 3 runs (14 atoms, 7 bands): from 4 s (111 irreducible k-points) to 6 s (707 irreducible k-points) on 4 vCPUs (AMD EPYC), summing to 15 s.", "Together these used 51 vCPU-minutes."]}}